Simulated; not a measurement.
{"conductor": "Al3Sc (L12)", "space_group": "Pm-3m (221)", "shape": "a free-standing (111) film", "atoms_in_the_bare_cut's_repeat": "Al63Sc21", "nominal_thickness_nm_at_r²SCAN's_lattice": 4.95, "series": ["The (111) films of Al3Sc (L12)"], "about": "The ballistic conductance counts the channels that are open along the current, with the atoms at rest. It's the most that this perfect periodic structure could pass, with ideal contacts, and isn't a resistivity: a real line conducts far less once it's longer than a mean free path, and roughness can scatter its surface's states most.", "method": "Plane-wave PAW DFT in VASP, in r²SCAN, PBEsol and RPBE, at 450 eV, with the datasets Al and Sc_sv, about 15 Å of vacuum and no dipole correction. The structure is r²SCAN's, and in PBEsol and RPBE it's scaled evenly to that method's own bulk volume, without being relaxed again. The self-consistent run, which gives the work function, has a Gaussian smearing of 0.06 eV, and k-points that span 60 Å or more. In its fixed potential we took the bands and their slopes at 30 k-points in r²SCAN. Our own script then continued each level linearly across its cell of that mesh, found the chemical potential at 300 K, and averaged the number of open channels over the electrons' energies. The bulk's values are calculated likewise, along the same direction. The nominal thickness is that of a layer that holds the conductor's atoms at the bulk's mean volume for an atom. The excess energy is at 0 K, over as much of the bulk crystal as its atoms make. 1 fΩ m² is 10⁻¹⁵ Ω m², and one quantum is 77.5 µS.", "structure_found_by": "It's a flat cut through the crystal. It keeps r²SCAN's bulk lattice along its plane, in the shortest repeat. PBEsol relaxed all its atoms, both as cut and from a shaken start with no symmetry. The shaken one ended no lower, to within 20 meV, so r²SCAN then relaxed the other. Longer repeats and other packings weren't searched, so it needn't be the lowest form, and a real film might reconstruct or break up. r²SCAN's relaxation has 0.1 eV of smearing, and k-points that span 40 Å or more. With those it also tried a start with parallel moments and one with mixed signs. No moment of 0.1 μB stayed that lowers the cell by 3 meV, so the final runs start with no spin.", "tests": "Our sums gave free electrons' exact conductance within 1% in one, two and three dimensions, but they can miscount at a node or a small gap, usually upwards, unless the mesh there is very fine. Several metals' bulk conductances are within about 1% of those that a second code, our DFT code, gave by another method, and CoSi's and CuAl2's within 3%. A finer mesh moved most tested bulks' by at most about 1%. In seven films, of Cu, Ru, Mo, NiAl, MoP, CoSi and NbAs, a cutoff of 600 eV, 5 Å more vacuum, denser k-points or a finer mesh for the bands moved r²SCAN's conductance by at most 1.1%, its excess energy by 0.4% and its work function by 0.03 eV (0.7%). ", "lab_check": "The conductance hasn't been checked against measurements. The work functions missed our check, on 24 clean faces of ten elements, in films of 1.5 nm or more, against Derry, Kern and Worth's recommended values (as arXiv:1902.07811 quotes them). On average r²SCAN's were 0.28 eV (5.9%) off, PBEsol's 0.20 eV (4.2%) and RPBE's 0.41 eV (8.7%), mostly too low, where our mark was 5%. Their changes between faces were 38 to 43% off, against a mark of 35%, though about 89% had the right sign.", "results": {"r²SCAN": {"ballistic_conductance_along": {"[10-1]": {"in_quanta_of_2e2_over_h_per_nm_of_width": 26.1, "per_area_of_the_cross_section_per_fOhm_m2": 0.408, "the_bulk's_per_fOhm_m2": 0.571, "over_the_bulk's": 0.715, "quanta_with_the_chemical_potential_shifted_by_eV": {"-0.2": 27.7, "-0.1": 26.5, "+0.1": 25.1, "+0.2": 23.9}}, "[1-21]": {"in_quanta_of_2e2_over_h_per_nm_of_width": 25.5, "per_area_of_the_cross_section_per_fOhm_m2": 0.399, "the_bulk's_per_fOhm_m2": 0.562, "over_the_bulk's": 0.709, "quanta_with_the_chemical_potential_shifted_by_eV": {"-0.2": 27.3, "-0.1": 25.8, "+0.1": 24.5, "+0.2": 23.2}}}, "density_of_states_at_the_chemical_potential_per_eV_and_atom_of_the_conductor": 0.313, "the_bulk's_density_of_states": 0.291, "work_function_eV": 4.39, "excess_energy_eV_per_atom": 0.058, "excess_energy_per_nominal_surface_J_m2": 1.35}, "PBEsol": {"lengths_scaled_by": 0.9967, "ballistic_conductance_along": {"[10-1]": {"in_quanta_of_2e2_over_h_per_nm_of_width": 26.2, "per_area_of_the_cross_section_per_fOhm_m2": 0.412, "the_bulk's_per_fOhm_m2": 0.576, "over_the_bulk's": 0.714, "quanta_with_the_chemical_potential_shifted_by_eV": {"-0.2": 28.1, "-0.1": 27.0, "+0.1": 25.0, "+0.2": 24.9}}, "[1-21]": {"in_quanta_of_2e2_over_h_per_nm_of_width": 25.6, "per_area_of_the_cross_section_per_fOhm_m2": 0.402, "the_bulk's_per_fOhm_m2": 0.567, "over_the_bulk's": 0.71, "quanta_with_the_chemical_potential_shifted_by_eV": {"-0.2": 27.7, "-0.1": 26.4, "+0.1": 24.4, "+0.2": 24.3}}}, "density_of_states_at_the_chemical_potential_per_eV_and_atom_of_the_conductor": 0.33, "the_bulk's_density_of_states": 0.31, "work_function_eV": 4.37, "excess_energy_eV_per_atom": 0.059, "excess_energy_per_nominal_surface_J_m2": 1.39}, "RPBE": {"lengths_scaled_by": 1.0122, "ballistic_conductance_along": {"[10-1]": {"in_quanta_of_2e2_over_h_per_nm_of_width": 25.8, "per_area_of_the_cross_section_per_fOhm_m2": 0.398, "the_bulk's_per_fOhm_m2": 0.562, "over_the_bulk's": 0.709, "quanta_with_the_chemical_potential_shifted_by_eV": {"-0.2": 27.9, "-0.1": 26.4, "+0.1": 25.1, "+0.2": 25.0}}, "[1-21]": {"in_quanta_of_2e2_over_h_per_nm_of_width": 25.2, "per_area_of_the_cross_section_per_fOhm_m2": 0.389, "the_bulk's_per_fOhm_m2": 0.556, "over_the_bulk's": 0.7, "quanta_with_the_chemical_potential_shifted_by_eV": {"-0.2": 27.5, "-0.1": 25.7, "+0.1": 24.6, "+0.2": 24.6}}}, "density_of_states_at_the_chemical_potential_per_eV_and_atom_of_the_conductor": 0.342, "the_bulk's_density_of_states": 0.328, "work_function_eV": 4.21, "excess_energy_eV_per_atom": 0.048, "excess_energy_per_nominal_surface_J_m2": 1.09}}, "agreement_on_the_conductance_per_area": {"[10-1]": {"range_across_methods_as_percent_of_their_mean": 3, "it_is": "below the bulk's in every method"}, "[1-21]": {"range_across_methods_as_percent_of_their_mean": 3, "it_is": "below the bulk's in every method"}}, "inside_the_film": {"about": "In r²SCAN. The shares of the conductance along [10-1] weigh each state by its projections on the atoms' spheres, which favour d orbitals.", "layers": 21, "spacings_of_the_top_layers_in_the_bulk_and_here_A": [[2.359, 2.422], [2.359, 2.383], [2.359, 2.36]], "percent_of_the_conductance_by_layer_from_the_top": [["Al3Sc", 5.4], ["Al3Sc", 4.9], ["Al3Sc", 3.8], ["Al3Sc", 4.0], ["Al3Sc", 4.5], ["Al3Sc", 4.6], ["Al3Sc", 4.9], ["Al3Sc", 5.1], ["Al3Sc", 5.1], ["Al3Sc", 5.1], ["Al3Sc", 5.1], ["Al3Sc", 5.1], ["Al3Sc", 5.1], ["Al3Sc", 5.1], ["Al3Sc", 4.9], ["Al3Sc", 4.6], ["Al3Sc", 4.5], ["Al3Sc", 4.0], ["Al3Sc", 3.8], ["Al3Sc", 4.9], ["Al3Sc", 5.4]], "surface_states": {"about": "States with over three quarters of their weight within 5 Å of the outermost atoms. We haven't tested which of them are topological.", "percent_of_the_conductance": 6, "percent_of_the_atoms_that_lie_there": 29}}, "structure_in_r²SCAN": {"repeat_A": [[5.7793, 0.0, 0.0], [2.8897, 5.0051, 0.0]], "currents'_directions": {"[10-1]": [1.0, 0.0, 0.0], "[1-21]": [0.0, -1.0, 0.0]}, "atoms_A": [["Al", 1.421, 0.82, 7.4], ["Al", 2.89, 3.365, 7.4], ["Al", 4.359, 0.82, 7.4], ["Sc", 5.779, 3.337, 7.559], ["Al", 7.25, 4.186, 9.844], ["Al", 5.779, 1.639, 9.844], ["Al", 4.309, 4.186, 9.844], ["Sc", 2.89, 1.668, 9.914], ["Al", 4.337, 2.504, 12.244], ["Al", 2.89, -0.003, 12.244], ["Al", 1.443, 2.504, 12.244], ["Sc", 0.0, 0.0, 12.245], ["Al", 1.448, 0.836, 14.601], ["Al", 2.89, 3.333, 14.601], ["Al", 4.332, 0.836, 14.601], ["Sc", 5.779, 3.337, 14.614], ["Al", 7.225, 4.171, 16.962], ["Al", 5.779, 1.668, 16.962], ["Al", 4.334, 4.171, 16.962], ["Sc", 2.89, 1.668, 16.967], ["Al", 4.333, 2.502, 19.322], ["Al", 2.89, 0.001, 19.322], ["Al", 1.446, 2.502, 19.322], ["Sc", 0.0, 0.0, 19.319], ["Al", 1.445, 0.834, 21.676], ["Al", 2.89, 3.336, 21.676], ["Al", 4.334, 0.834, 21.676], ["Sc", 5.779, 3.337, 21.678], ["Al", 7.224, 4.171, 24.032], ["Al", 5.779, 1.668, 24.032], ["Al", 4.334, 4.171, 24.032], ["Sc", 2.89, 1.668, 24.031], ["Al", 4.335, 2.503, 26.388], ["Al", 2.89, 0.0, 26.388], ["Al", 1.445, 2.503, 26.388], ["Sc", 0.0, 0.0, 26.389], ["Al", 1.445, 0.834, 28.743], ["Al", 2.89, 3.337, 28.743], ["Al", 4.335, 0.834, 28.743], ["Sc", 5.779, 3.337, 28.744], ["Al", 7.224, 4.171, 31.1], ["Al", 5.779, 1.668, 31.1], ["Al", 4.334, 4.171, 31.1], ["Sc", 2.89, 1.668, 31.1], ["Al", 4.335, 2.503, 33.457], ["Al", 2.89, 0.0, 33.457], ["Al", 1.445, 2.503, 33.457], ["Sc", 0.0, 0.0, 33.456], ["Al", 1.445, 0.834, 35.812], ["Al", 2.89, 3.337, 35.812], ["Al", 4.335, 0.834, 35.812], ["Sc", 5.779, 3.337, 35.811], ["Al", 7.224, 4.171, 38.168], ["Al", 5.779, 1.668, 38.168], ["Al", 4.335, 4.171, 38.168], ["Sc", 2.89, 1.668, 38.169], ["Al", 4.334, 2.502, 40.524], ["Al", 2.89, 0.0, 40.524], ["Al", 1.445, 2.502, 40.524], ["Sc", 0.0, 0.0, 40.522], ["Al", 1.446, 0.835, 42.878], ["Al", 2.89, 3.335, 42.878], ["Al", 4.333, 0.835, 42.878], ["Sc", 5.779, 3.337, 42.881], ["Al", 7.224, 4.171, 45.238], ["Al", 5.779, 1.669, 45.238], ["Al", 4.335, 4.171, 45.238], ["Sc", 2.89, 1.668, 45.233], ["Al", 4.332, 2.501, 47.599], ["Al", 2.89, 0.003, 47.599], ["Al", 1.448, 2.501, 47.599], ["Sc", 0.0, 0.0, 47.586], ["Al", 1.443, 0.833, 49.956], ["Al", 2.89, 3.339, 49.956], ["Al", 4.337, 0.833, 49.956], ["Sc", 5.779, 3.337, 49.955], ["Al", 7.198, 4.156, 52.356], ["Al", 5.779, 1.698, 52.356], ["Al", 4.36, 4.156, 52.356], ["Sc", 2.89, 1.668, 52.286], ["Al", 4.359, 2.517, 54.8], ["Al", 2.89, -0.028, 54.8], ["Al", 1.421, 2.517, 54.8], ["Sc", 0.0, 0.0, 54.641]]}, "run_times": ["r²SCAN relaxation of a bulk crystal, in VASP (4 atoms): 21 s on 16 vCPUs (AMD EPYC).", "r²SCAN bands of a bulk crystal, in VASP (4 atoms): 249 s on 32 vCPUs (Intel Xeon).", "PBEsol relaxation of a bulk crystal, in VASP, 2 runs (4 atoms): 11 to 19 s each on 16 vCPUs (AMD EPYC).", "PBEsol bands of a bulk crystal, in VASP (4 atoms): 132 s on 32 vCPUs (AMD EPYC).", "RPBE relaxation of a bulk crystal, in VASP, 2 runs (4 atoms): 11 to 17 s each on 16 vCPUs (AMD EPYC).", "RPBE bands of a bulk crystal, in VASP (4 atoms): 50 s on 32 vCPUs (AMD EPYC).", "PBEsol relaxation of a film, in VASP, 2 runs (84 atoms): 3,879 to 9,005 s each on 32 vCPUs (AMD EPYC).", "r²SCAN relaxation of a film, in VASP (84 atoms): 5,154 s on 32 vCPUs (Intel Xeon).", "r²SCAN single point of a film, in VASP, 2 runs (84 atoms): 9,688 to 11,980 s each on 32 vCPUs (Intel Xeon).", "r²SCAN bands of a film, in VASP (84 atoms): 19,070 s on 32 vCPUs (AMD EPYC).", "r²SCAN single point of a bulk crystal, in VASP (4 atoms): 198 s on 16 vCPUs (AMD EPYC).", "PBEsol bands of a film, in VASP (84 atoms): 6,122 s on 32 vCPUs (Intel Xeon).", "PBEsol single point of a bulk crystal, in VASP (4 atoms): 56 s on 16 vCPUs (AMD EPYC).", "RPBE bands of a film, in VASP (84 atoms): 7,837 s on 32 vCPUs (AMD EPYC).", "RPBE single point of a bulk crystal, in VASP (4 atoms): 57 s on 16 vCPUs (Intel Xeon)."]}